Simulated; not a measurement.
{"formula": "C4H7LiO2", "space_group": "P2_1/c", "property": "relaxed structure and formation energy", "method": {"name": "r²SCAN+rVV10", "program": "dft", "known_error": "On molecular and organic crystals with hydrogen in our tests, none with a Hubbard U, it put 14 formation energies 0.1 eV per atom below their measured enthalpies, and made volumes 5% too small, on average. Its competing phases and elements may have used any of our builds. Put on one zero, their energies agreed within 0.13 meV per atom in nine of ten, but about one magnetic run in fifty ended in another state."}, "notes": ["The hull is built from a list of measured and predicted phases of these elements, in the same method. Most of those were relaxed by a learned potential and then loosely by DFT, which in a few left the potential's cell as it was.", "The formation energy leaves out zero-point energy, which matters with so much hydrogen.", "An organic compound can lie far above the hull and still keep, since its bonds change only over high barriers.", "The groups are judged by their atoms' distances, and leave out bonds to metals.", "A label such as H1 counts that element's sites, in the structure's order.", "The formation energy is relative to bcc Li, H₂ molecules, graphite and O₂ molecules.", "The gap in r²SCAN+rVV10 is typically 20 to 30% too narrow, by our tests."], "values": {"formation_energy_eV_per_atom": -0.636, "energy_above_hull_meV_per_atom": 56, "cohesive_energy_eV_per_atom": 4.53, "band_gap_eV": 5.62, "gap_is_direct": true, "least_direct_gap_eV": 5.62, "density_g_per_cm3": 1.28, "volume_Å3_per_atom": 8.68, "magnetic_order": "none", "covalent_groups_of_non_metals_per_formula_unit": {"C4H7O2": 1}, "dimensions_of_bonding": 2, "is_polar": false, "nearest_neighbours_Å": {"H–C": 1.09, "C–O": 1.26, "Li–O": 1.9}, "neighbours": {"Li": "4 O at 1.90 to 1.99 Å [LiO₄ tetrahedron, angles 94 to 118°]", "H1, H2, H3, H4, H5, H6 and H7": "1 C at 1.09 to 1.10 Å", "C1": "2 O at 1.26 and 1.27 Å (123° apart) and 1 C at 1.51 Å", "C2 and C3": "2 H at 1.09 to 1.10 Å (105 to 106° apart) and 2 C at 1.51 to 1.52 Å (C–C–C 111 to 115°)", "C4": "3 H at 1.09 Å and 1 C at 1.52 Å", "O1 and O2": "1 C at 1.26 to 1.27 Å and 2 Li at 1.90 to 1.99 Å"}, "shortest_distances_of_other_pairs_Å": {"Li–Li": 2.66}, "lowest_mixture_of_other_formulas": [{"formula": "CH4", "space_group": "I-43m", "share_of_atoms": 0.536, "formation_energy_eV_per_atom": -0.258, "structure_is_from": "the Materials Project"}, {"formula": "Li2CO3", "space_group": "C2/c", "share_of_atoms": 0.214, "formation_energy_eV_per_atom": -2.05, "structure_is_from": "the Materials Project"}, {"formula": "C", "share_of_atoms": 0.143}, {"formula": "H2O", "space_group": "R-3", "share_of_atoms": 0.107, "formation_energy_eV_per_atom": -1.067, "structure_is_from": "the Materials Project"}], "energy_above_that_mixture_meV_per_atom": 56}, "measured": ["Measured at 100 K: a = 11.800 Å, b = 4.911 Å, c = 8.846 Å and β = 91.41° (Crystal Growth & Design, 2011; COD 4500215). The relaxed volume is 5.1% smaller. In the measured cell, the relaxed fractional coordinates put every atom but H within 0.13 Å of its measured place, and every H within 0.23 Å. A measured place of H is often rough, above all where it was found with X-rays, which hardly see H and put it too near the atom that it is bonded to.", "Measured: volume 9.15 Å³/atom (100 K, diffraction).", "Measured: volume 9.52 Å³/atom (298 K, diffraction)."], "structure": {"cell": {"a": 11.589, "b": 4.889, "c": 8.596, "beta": 93.14}, "sites": [["Li", "4e", 0.0013, 0.0983, 0.1442], ["H", "4e", 0.1632, 0.139, 0.3812], ["H", "4e", 0.2428, 0.2297, 0.5506], ["H", "4e", 0.272, 0.7019, 0.363], ["H", "4e", 0.3504, 0.7248, 0.038], ["H", "4e", 0.3537, 0.1225, 0.2408], ["H", "4e", 0.4304, 0.2017, 0.4178], ["H", "4e", 0.4667, 0.5934, 0.8126], ["C", "4e", 0.1207, 0.5891, 0.0781], ["C", "4e", 0.2097, 0.0528, 0.4847], ["C", "4e", 0.3075, 0.6301, 0.9348], ["C", "4e", 0.3947, 0.0332, 0.3466], ["O", "4e", 0.0714, 0.048, 0.6805], ["O", "4e", 0.0971, 0.6639, 0.5486]], "relaxed_in": "r²SCAN+rVV10", "before_relaxation": {"source": "a measured one from the Crystallography Open Database", "space_group": "P2_1/c", "cell": {"a": 11.8, "b": 4.911, "c": 8.846, "beta": 91.41}, "sites": [["Li", "4e", 0.001, 0.0964, 0.1448], ["H", "4e", 0.167, 0.149, 0.401], ["H", "4e", 0.243, 0.188, 0.549], ["H", "4e", 0.269, 0.717, 0.368], ["H", "4e", 0.346, 0.726, 0.021], ["H", "4e", 0.353, 0.137, 0.249], ["H", "4e", 0.419, 0.172, 0.417], ["H", "4e", 0.448, 0.596, 0.812], ["C", "4e", 0.1189, 0.5848, 0.0795], ["C", "4e", 0.2094, 0.0514, 0.4906], ["C", "4e", 0.2983, 0.6269, 0.9276], ["C", "4e", 0.3865, 0.0285, 0.3406], ["O", "4e", 0.0724, 0.0486, 0.6826], ["O", "4e", 0.091, 0.6732, 0.545]]}}, "notes_on_the_results": {"notes": ["DFT reaches this structure both by itself and after a learned potential has taken the relaxation's first steps. No distortion of lower symmetry was looked for, except any that an order of spins or orbitals brings, so the crystal may be unstable against one.", "Its volume ends 5% smaller than in the measured structure from which it began. The calculation leaves out thermal and zero-point expansion.", "Through its 4 O, Li shares an edge with 1 Li, and corners with 2 Li (Li–O–Li 105°). That count leaves out C.", "The strongest bonds, judged by their lengths, form layers, and the shortest contact between those is H–H at 2.55 Å. Between atoms other than H it is C–C at 3.51 Å.", "No moments survive from a start with parallel spins.", "The band gap is direct, at the zone-boundary point k = (0.5, 0, 0). The conduction bands are as low at Γ, to within 0.01 eV. Here k is in the reciprocal axes of the conventional cell."]}, "run_times": {"relaxation_and_ground_state": ["The learned potential PET-MAD, first guess at the structure, which DFT may not use (56 atoms): 29 s on 4 vCPUs (AMD EPYC).", "r²SCAN+rVV10 single point, 2 runs (56 atoms, 24 k-points, spin-polarised): 11 to 12 s each on 16 vCPUs (AMD EPYC).", "r²SCAN+rVV10 relaxation, 5 runs (56 atoms): from 11 s (24 k-points, 2 steps) to 32 s (24 k-points, 13 steps) on 16 vCPUs (AMD EPYC), summing to 1.7 min.", "r²SCAN+rVV10 single point with band energies, 2 runs (56 atoms, 24 k-points): 13 s (bands at 22 k-points) and 20 s (bands at 73 k-points) on 16 vCPUs (AMD EPYC).", "Together these used 44 vCPU-minutes."]}}